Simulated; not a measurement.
{"formula": "Sr6In5", "space_group": "Immm", "property": "orbital make-up of the electronic states", "method": {"name": "r²SCAN, with Löwdin's projections of the states", "program": "our DFT code", "known_error": "In our tests on 61 crystals, our DFT code and VASP agreed within 0.05 eV on a centre and 1 point on a share nine times in ten, but another choice of orbitals often changes a share by 10 to 60% of itself, and typically moves a centre by 0.1 eV, or by 0.3 for an early metal's d and 0.7 for a metal's p."}, "notes": ["Our DFT code projects the states on free atoms' orbitals, made orthogonal by Löwdin's method, and our own script averages over energy, so counts and shares are approximate.", "A shell's centre is the mean energy of the middle 80% of its filled states, over all its element's atoms, and its marks are the means around their 10% and 90% points. Its count includes its share of the bonds, so a formally empty shell has one too.", "Energies are from the Fermi level, and states are counted down to −17 eV. A shell may have gaps between its marks, so its centre is a mean and needn't be a level. Weight in a distant band can pull a mark far out, and the centre too.", "Densities of states are of both spins, and are converged to about 5%, except beside narrow peaks and in dips. Those at the Fermi level are averaged over about 0.1 eV, so beside a steep edge they take in its tail.", "The rest of the states lies in shells that aren't named, such as most elements' outer s, or in no orbital, as between the atoms. Most metals' empty p shells aren't projected on, so their neighbours' counts and shares take in part of that weight.", "The empty d shell of Sr is projected on for the shares, and not for the counts.", "The d shell of Sr is wide enough to take in part of the neighbours' states, so its weight at the Fermi level can be too high.", "These states are calculated without spin–orbit coupling, which would split In 5p."], "caution": "The crystal's structure or ground state is in some doubt; see the notes after the results.", "structure": {"cell": {"a": 5.706, "b": 8.185, "c": 17.133}, "sites": [["Sr", "4g", 0, 0.2493, 0], ["Sr", "8l", 0, 0.2489, 0.3367], ["In", "2b", 0, 0.5, 0.5], ["In", "4i", 0, 0, 0.1712], ["In", "4j", 0.5, 0, 0.3283]], "relaxed_in": "r²SCAN", "starting_structure": "a calculated one from the Alexandria database"}, "values": {"filled_shells": {"In 5s": {"electrons_per_atom": 1.7, "centre_eV": -5.14, "lower_mark_eV": -6.2, "upper_mark_eV": -2.8}, "In 5p": {"electrons_per_atom": 2.8, "centre_eV": -1.17, "lower_mark_eV": -3.0, "upper_mark_eV": -0.3}}, "states_at_the_fermi_level_per_eV_per_atom": 0.47, "mean_states_per_eV_per_atom_in_ranges_from_the_fermi_level": {"−1.5 to 0 eV": 0.75, "−0.3 to 0 eV": 0.5, "0 to 0.3 eV": 0.49, "0 to 1.5 eV": 0.56}, "shares_at_the_fermi_level_percent": {"In 5p": 53, "Sr 4d": 39, "In 5s": 2, "the rest": 6}, "states_at_the_fermi_level_per_eV_per_atom_of_its_element": {"Sr 4d": 0.33, "In 5s": 0.023, "In 5p": 0.55}}, "ground_state": {"method": "r²SCAN", "program": "our DFT code", "energy_above_hull_meV_per_atom": 39, "magnetic_order": "ferrimagnetic"}, "notes_on_the_results": {"notes": ["Within 1.5 eV of the Fermi level the density of states, per eV and atom and averaged over about 0.1 eV, is highest (0.94) at −1.20 eV. It stays above half of that from −1.68 to −0.12 eV, which reaches beyond those 1.5 eV. Within 1.5 eV of the Fermi level it is lowest (0.44) at −0.05 eV.", "The remaining notes are on the crystal's structure and ground state.", "DFT often gives a metal weak moments that the real one lacks, so this one's may not be real."]}, "run_times": {"this_property": ["Our DFT code, r²SCAN single point with density of states, 2 runs (11 atoms, 7×7×7 k-mesh, 12×12×12 k-mesh for the density of states, spin-polarised): 2.5 to 2.9 min each on 16 vCPUs (AMD EPYC).", "Of these, the runs added for the analysis of the shells (methods run: r²SCAN) used 46 vCPU-minutes.", "Of these, the runs added for the analysis of the Fermi level (methods run: r²SCAN) used 40 vCPU-minutes.", "A calculation may also rest on runs that weren't added for it."]}}